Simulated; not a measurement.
{"formula": "Ag2MnSbSe4", "space_group": "Pmn2_1", "property": "band gap", "method": {"name": "HSE06, without phonons or spin–orbit coupling", "program": "dft", "known_error": "In our tests HSE06 left no gap in two magnets that are measured to have one of about 1 eV or more."}, "notes": ["The calculation keeps the crystal's symmetry, so it could miss a gap that needs orbitals or charges to order, or atoms to pair.", "The remaining notes are on the crystal's structure and ground state.", "r²SCAN+rVV10 can give a metal moments that are too large, or that the real one lacks, and can choose the wrong order."], "caution": "The crystal's structure or ground state is in some doubt; see the notes after the results.", "values": {"band_gap_eV": 0.0}, "structure": {"cell": {"a": 8.571, "b": 7.302, "c": 6.894}, "sites": [["Ag", "4b", 0.2493, 0.1861, 0], ["Mn", "2a", 0, 0.332, 0.5081], ["Sb", "2a", 0, 0.6841, 0.0139], ["Se", "2a", 0, 0.3496, 0.1436], ["Se", "2a", 0, 0.6512, 0.6351], ["Se", "4b", 0.2289, 0.1574, 0.6227]], "relaxed_in": "r²SCAN+rVV10", "starting_structure": "a calculated one from the Alexandria database"}, "ground_state": {"method": "r²SCAN+rVV10", "program": "dft", "energy_above_hull_meV_per_atom": 106, "band_gap_eV": 0.0, "band_gap_with_spin_orbit_eV": 0.0, "magnetic_order": "ferromagnetic"}, "notes_on_the_results": {"notes": ["The valence and conduction bands overlap, by at least 0.28 eV.", "It isn't counted as a half-metal in HSE06: the minority spin has a gap of 1.55 eV, but the Fermi level lies at or beyond its lower edge.", "The remaining notes are on the crystal's structure and ground state.", "The ground state's bands, in r²SCAN+rVV10, touch or overlap only slightly, and that functional can close a real gap."]}, "run_times": {"this_property": ["HSE06 single point with band energies, 2 runs (16 atoms, 32 k-points, bands at 5 k-points, spin-polarised): 90 s to 1.7 min each on 32 vCPUs (AMD EPYC).", "PBEsol+U single point, 2 runs (16 atoms, 8 k-points, spin-polarised): 14 to 15 s each on 4 vCPUs (AMD EPYC).", "PBEsol+U search for the lowest filling of the orbitals (16 atoms, 8 k-points, spin-polarised, light settings): 44 s on 4 vCPUs (AMD EPYC).", "Together these used 1.8 vCPU-hours."]}}